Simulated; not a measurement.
{"formula": "Cu2(PO4)F", "space_group": "C2/c", "property": "surface energy and band edges", "of": {"face": "(0 0 1)", "termination": "half a plane of Cu, with OF at 0.83 Å, 2 O at 1.15 Å, Cu at 1.30 Å, O at 1.63 Å, P at 1.72 Å, P at 2.62 Å, O at 2.71 Å, Cu at 3.04 Å, 2 O at 3.19 Å, OF at 3.51 Å, 2 Cu at 4.36 Å and OF at 5.21 Å beneath it as cut"}, "method": {"name": "r²SCAN on a slab, with HSE06 for the band edges that are marked so", "program": "dft", "known_error": "Magnets with a gap are untested, and on ten faces of other crystals ionisation energies were on average 0.8 eV too low in r²SCAN and 0.4 eV off in HSE06, and up to 1.7 and 1.1 too low."}, "notes": ["The slab was started in the crystal's magnetic order, and no other was tried at the face.", "The band edges are the crystal's own, and leave out the face's states in the gap.", "The moments are sizes, for each element's outermost atoms, however deep those lie. Each is within a sphere whose radius is about 0.4 of its atom's shortest bond, so a change in that bond at the face changes the value by that alone.", "The cut leaves half of one plane on each side, and a face that ends in a whole plane can have very different values.", "The slab's atoms weren't shaken in DFT, so any distortion that orders the orbitals at the face may have been missed. In our tests with a U on six faces whose ions have a choice of orbitals, shaking lowered two surface energies, by 12 and 23%.", "The slab is bare and stoichiometric. A learned potential (PET-OMat) chose its cut and starting positions, from which r²SCAN relaxed it, with its middle held. A reconstruction may have been missed.", "The remaining notes are on the crystal's structure and ground state.", "r²SCAN can choose the wrong magnetic order, or give one to a crystal that really has none."], "caution": "The crystal's structure or ground state is in some doubt; see the notes after the results.", "structure": {"cell": {"a": 12.71, "b": 6.179, "c": 10.051, "beta": 119.2}, "sites": [["Cu", "8f", 0.0618, 0.2422, 0.0026], ["Cu", "8f", 0.1524, 0.3832, 0.3489], ["P", "8f", 0.1717, 0.1082, 0.8013], ["O", "8f", 0.0769, 0.0738, 0.6349], ["O", "8f", 0.137, 0.3046, 0.8679], ["O", "8f", 0.1824, 0.0853, 0.402], ["O", "8f", 0.2041, 0.3466, 0.1889], ["F", "8f", 0.0256, 0.3794, 0.4042]], "relaxed_in": "r²SCAN", "starting_structure": "a measured one from the Crystallography Open Database", "slab": {"atoms": 192, "thickness_A": 26.3, "surface_cell": {"a": 7.06, "b": 11.24, "gamma": 98.5}}}, "values": {"surface_energy_J_per_m2": 0.63, "ionisation_energy_eV": 7.02, "electron_affinity_eV": 5.87, "ionisation_energy_hse06_eV": 8.42, "electron_affinity_hse06_eV": 4.46, "gap_at_face_eV": 0.78, "empty_surface_states_below_conduction_bottom_eV": 0.38, "tensile_surface_stress_averaged_over_directions_N_per_m": 0.3, "outer_atoms_move_out_from_slab_middle_A": {"Cu": -0.7}, "moment_within_spheres_of_topmost_atoms_μB": {"Cu": 0.64}, "their_moment_within_spheres_in_the_crystal_μB": {"Cu": 0.71}}, "ground_state": {"method": "r²SCAN", "program": "dft", "energy_above_hull_meV_per_atom": 0, "magnetic_order": "antiferromagnetic"}, "notes_on_the_results": {"notes": ["The cut breaks 15.3 Cu–O (1.93 to 2.36 Å) bonds per nm², besides 5.1 Cu–F (2.50 Å) contacts, for the two new faces together.", "Another cut of this face gives 0.59 J/m².", "The remaining notes are on the crystal's structure and ground state.", "Without a U, the gap in r²SCAN of a compound with moments on an open d shell can be several times too narrow."]}, "run_times": {"this_property": ["The learned potential PET-OMat, first guess at the structure, which DFT may not use (64 atoms): 16 s on 4 vCPUs (AMD EPYC).", "The learned potential PET-OMat, screening and relaxations of candidate slabs, 6 runs: from 7 s (at most 96 atoms) to 20 min (at most 200 atoms, 9 faces) on 16 vCPUs, summing to 33 min.", "r²SCAN relaxation in a fixed cell, 8 runs (spin-polarised, cell with vacuum): from 2.3 min (128 atoms, 6 k-points, 7 steps) to 10 min (192 atoms, 6 k-points, 7 steps) on 16 vCPUs (AMD EPYC), summing to 42 min.", "r²SCAN relaxation in a fixed cell, 2 runs (320 atoms, 4 k-points, spin-polarised, cell with vacuum): 6.2 min (6 steps) and 8.1 min (7 steps) on 32 vCPUs (AMD EPYC).", "r²SCAN single point, 19 runs (spin-polarised): from 40 s (64 atoms, 24 k-points) to 13 min (320 atoms, 9 k-points, cell with vacuum) on 16 vCPUs (AMD EPYC), summing to 93 min.", "r²SCAN single point (192 atoms, 30 k-points, spin-polarised, cell with vacuum): 19 min on 32 vCPUs (Intel Xeon).", "r²SCAN single point with band energies, 6 runs (spin-polarised): from 27 s (64 atoms, 12 k-points, bands at 1 k-point) to 31 min (320 atoms, 9 k-points, bands at 14 k-points, cell with vacuum) on 16 vCPUs (AMD EPYC), summing to 93 min.", "HSE06 single point with band energies (64 atoms, 8 k-points, bands at 4 k-points, spin-polarised): 2.3 min on 32 vCPUs (AMD EPYC).", "HSE06 single point, 3 runs (128 atoms, spin-polarised, cell with vacuum): from 18 min (4 k-points) to 24 min (6 k-points) on 16 vCPUs (AMD EPYC), summing to 66 min.", "Together these used 106 vCPU-hours.", "These runs were for 5 cuts of its faces together."]}}